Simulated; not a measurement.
{"material": "Ruddlesden–Popper Ba₂TiO₄, stress-free", "wanted": "its permittivity, soft modes and gap, as a capacitor's dielectric", "series": ["Ruddlesden–Popper A₂TiO₄, stress-free: A changes", "Ruddlesden–Popper Ba₂MO₄, stress-free: M changes", "Ruddlesden–Popper Baₙ₊₁TiₙO₃ₙ₊₁, stress-free: n changes"], "method": "Plane-wave PAW DFT in VASP 6.6.1 (a patched build, r10), at 0 K and without spin, in a neutral periodic cell, Ba₈Ti₄O₁₆. It has a cutoff of 600 eV, mostly the GW potentials, a correction for Pulay stress, and 8 k-points, moved a quarter of a step off Γ. The learned potential PET-MAD searched for distortions from 34 shaken starts, and PBEsol relaxed its lowest 2 minima and went on from the lowest. Each functional relaxed the atoms and the lattice itself, and went on downhill wherever a vibration at Γ was unstable, alone or with a strain, whose stiffness was taken from the learned potential. So only distortions with this cell's period were tried. PBEsol then relaxed the cell again from forms in which some or all of its oppositely polarised chains of octahedra were made parallel, and from the forms into which a field of 1 MV/cm, in any functional, had switched it while storing under a quarter of its work. The forms that the field gave in r²SCAN+rVV10 were also relaxed in their own functional. None ended in another form of this phase that was clearly lower. Force constants are by central differences: along all 81 directions in PBEsol, and along the soft and polar ones (15 in r²SCAN+rVV10 and 18 in the LDA) in the others, with PBEsol's between the rest. Optical permittivities and Born charges are by perturbation theory, which VASP doesn't have for meta-GGAs. So each permittivity that is labelled r²SCAN+rVV10 has that functional's structure and forces, but PBEsol's optical part and Born charges on that structure. For fields of 1 MV/cm, the atoms are relaxed at fixed strain under the field's forces on their zero-field Born charges, with the symmetry that the field leaves. Gaps are on a finer mesh through Γ. A hybrid's is for the r²SCAN+rVV10 structure, as PBEsol's gap there plus the hybrid's change from it on a coarse mesh. The dielectric-dependent hybrid is PBE0 with its share of exact exchange set to 1 over PBEsol's mean optical permittivity there.", "definitions": "Permittivities are relative and at fixed strain, for one domain with classical ions at 0 K, and have no part from moving walls, hopping defects or carriers. a, b and c are the conventional axes of the ideal Ruddlesden–Popper structure, as this cell deforms them. Where it shears them, values along a, b and c are along the three perpendicular directions that lie nearest to them. A mean is a third of the trace. A numerical range is for every force constant being 0.1 eV/Å² stiffer or softer, and a permittivity is given as over a value where a direction that carries a dipole is too flat to resolve. The permittivity between two fields is the change in electric displacement over the change in field, each applied to the relaxed cell. An axis's soft mode is the lowest transverse vibration that gives at least a tenth of the ions' permittivity along it, or else the one that gives most. Where several give about a tenth, a slight change in the forces can change which that is. A negative frequency is an imaginary one. A polar distortion is one that allows a polarisation which the ions on their ideal sites wouldn't, and may be only a dopant's off-centring. Shifts are from the nearest ideal sites, less the anions' mean shift. Their polarisation has no part from the electrons, and includes that of the atoms that move around a dopant or vacancy, which isn't ferroelectricity. Space groups hold within 0.012 Å, and coordinations are Hoppe's effective ones. A cell's framework is the bonds of the cations on Ti's sites, up to 1.3 times each one's mean length. The cell counts as its phase while it keeps most of the ideal framework's bonds, gains few others, and keeps roughly its shape, so it may be tilted, distorted, or rebuilt around a dopant.", "known_errors": ["Against measurements, where the first method is judged by marks that were set beforehand. In these checks alone, a cell with any polar distortion counts as having a 1/ε of 0, since none of the measured crystals is ferroelectric.", "1/ε of titanates and KTaO₃ at room temperature, in r²SCAN+rVV10, PBEsol and the LDA: 5 values are off by a mean 46%, 61% and 32%, or with signs −43%, −61% and −12% (mark 20%). That misses. Scored again afterwards, with each polar cell's own permittivity: 5 values are off by a mean 36%, 42% and 32%, or with signs −33%, −41% and −12%.", "1/ε of rutile, titanates and BaZrO₃ under 50 K, in r²SCAN+rVV10, PBEsol and the LDA: 6 values are off by a mean 32%, 49% and 31%, or with signs −27%, −49% and −2.7% (mark 20%). That misses.", "1/ε between undoped oxides or their axes, in r²SCAN+rVV10, PBEsol and the LDA: 20 changes are off by 23%, 24% and 26% of their mean size (mark 50%); the sign is right in 20, 20 and 20 of 20 (mark 80%). That passes. Scored again afterwards, with each polar cell's own permittivity: 20 changes are off by 24%, 26% and 26% of their mean size; the sign is right in 20, 19 and 20 of 20.", "Whether a crystal, alloy or strained film is ferroelectric when cold, in r²SCAN+rVV10, PBEsol and the LDA: it's right in 17, 15 and 17 of 19 (mark 80%). That passes.", "SrTiO₃'s permittivity between ±1 MV/cm at room temperature, from a fit that is probably extrapolated, and which of two directions in rutile a field lowers more, in r²SCAN+rVV10, PBEsol and the LDA: 1 value is off by 39%, 54% and 17%, or with signs 39%, 54% and 17% (mark 30%); the sign is right in 1, 1 and 1 of 1 (mark 100%). That misses.", "Undoped oxides' soft modes at room temperature, in r²SCAN+rVV10, PBEsol and the LDA: 11 values are off by a mean 17%, 27% and 15%, or with signs −14%, −27% and −9% (mark 15%). That misses.", "Undoped oxides' lattice constants at room temperature, in r²SCAN+rVV10, PBEsol and the LDA: 12 values are off by a mean 0.2%, 0.3% and 1.2%, or with signs −0.2%, −0.3% and −1.2% (mark 0.5%). That passes.", "Undoped oxides' optical permittivity, which for the first method is PBEsol's on its structure, in r²SCAN+rVV10, PBEsol and the LDA: 7 values are off by a mean 15%, 16% and 15%, or with signs 15%, 16% and 15% (mark 10%). That misses.", "Undoped oxides' gaps, mostly optical ones, in HSE06, the dielectric-dependent hybrid, r²SCAN+rVV10, PBEsol and the LDA: 18 values are off by a mean 8%, 6%, 29%, 42% and 40%, or with signs −2.6%, 3.0%, −29%, −42% and −40% (mark 10%); 11 changes are off by 38%, 20%, 38%, 48% and 43% of their mean size (mark 50%); the sign is right in 10, 11, 10, 9 and 10 of 11 (mark 80%). That passes.", "A ferroelectric cell's permittivity is that of one frozen domain. So a dopant or strain that makes it more polar can lower it here, and yet raise it at room temperature, by bringing the Curie point nearer. No such permittivity has a check against measurements.", "A finer k-mesh moved a soft mode's force constant by up to 0.1 eV/Å² in rutile, anatase and SrTiO₃, which is about 3% of a permittivity of 100, and 30% of one of 1,000. Equivalent axes can differ by as much. Four cases were repeated whole on finer meshes, which moved their gaps by under 1%.", "In the first 63 repeats in Quantum ESPRESSO, with other potentials, PBEsol's 1/ε differed by a median 3%. Soft crystals differed more: KTaO₃'s permittivity was about 330 here and 2,500 there, and BaO's 109 and 75.", "The learned potential slightly favours polar forms. Of the first 135 cells that were searched again from another seed, two ended lower, by 1 and 4 meV per formula unit. "], "doubts": ["Some of these results are doubtful; see the notes after them."], "static_permittivity_along_a_b_c": {"r²SCAN+rVV10": [98.6, 98.6, 19.7], "PBEsol": [138, 138, 21.0], "LDA": [331, 331, 19.8]}, "mean_static_permittivity": {"r²SCAN+rVV10": 72.3, "PBEsol": 99.0, "LDA": 227}, "principal_static_permittivities": {"r²SCAN+rVV10": [19.7, 75.1, 122], "PBEsol": [21.0, 105, 171], "LDA": [19.8, 331, 331]}, "optical_permittivity_along_a_b_c": {"PBEsol on the r²SCAN+rVV10 structure": [5.24, 5.24, 5.01], "PBEsol": [5.27, 5.27, 5.03], "LDA": [5.37, 5.37, 5.07]}, "along b (the most polarisable axis in PBEsol)": {"static_permittivity's_numerical_range": {"r²SCAN+rVV10": [93.2, 105], "PBEsol": [127, 151], "LDA": [280, 405]}, "permittivity_between_fields_of_±1_MV_per_cm": {"r²SCAN+rVV10": 163, "PBEsol": 165, "LDA": 128}, "polarisation_gained_in_each_field_uC_per_cm2": {"r²SCAN+rVV10": [14.32, 14.32], "PBEsol": [14.48, 14.48], "LDA": [11.21, 11.21]}, "energy_stored_in_each_field_J_per_cm3": {"r²SCAN+rVV10": [2.53, 2.53], "PBEsol": [2.84, 2.84], "LDA": [3.89, 3.89]}}, "soft_mode_along_a_b_c_per_cm": {"r²SCAN+rVV10": [116, 116, 190], "PBEsol": [97, 97, 183], "LDA": [71, 71, 193]}, "its_share_of_the_ions'_permittivity": {"r²SCAN+rVV10": [0.62, 0.62, 0.49], "PBEsol": [0.62, 0.62, 0.51], "LDA": [0.99, 0.99, 0.5]}, "the_cell's_lowest_and_highest_optical_vibration_per_cm": {"PBEsol": [49, 728]}, "gap_eV": {"r²SCAN+rVV10": 2.39, "PBEsol": 1.91, "LDA": 1.72, "HSE06": 3.53, "dielectric-dependent hybrid": 3.75}, "dielectric-dependent_hybrid's_share_of_exact_exchange": 0.194, "space_group": {"r²SCAN+rVV10": "Cmcm", "PBEsol": "Cmcm", "LDA": "I4/mmm"}, "a_b_c_A": {"r²SCAN+rVV10": [4.0, 4.0, 13.275], "PBEsol": [3.986, 3.986, 13.2], "LDA": [3.944, 3.944, 13.094]}, "angles_deg": {"r²SCAN+rVV10": [90.0, 90.0, 90.1], "PBEsol": [90.0, 90.0, 90.1], "LDA": [90.0, 90.0, 90.0]}, "volume_per_formula_unit_A3": {"r²SCAN+rVV10": 106.21, "PBEsol": 104.85, "LDA": 101.82}, "mean_polar_shift_of_Ti_along_a_b_c_A": {"r²SCAN+rVV10": [0.0, 0.0, 0.0], "PBEsol": [0.0, 0.0, 0.0], "LDA": [0.0, 0.0, 0.0]}, "mean_angle_at_the_anions_that_join_octahedra_deg": {"r²SCAN+rVV10": 176.9, "PBEsol": 177.3, "LDA": 180.0}, "what_explains_them_in_r²SCAN+rVV10": {"by_element": {"Ba": {"mean_bond_A": 2.793, "shortest_bond_A": 2.739, "coordination": 8.9, "largest_shift_A": 0.04, "mean_PBEsol_born_charge_along_a_b_c_e": [2.69, 2.69, 2.88]}, "Ti": {"mean_bond_A": 1.98, "shortest_bond_A": 1.927, "coordination": 5.8, "largest_shift_A": 0.05, "mean_PBEsol_born_charge_along_a_b_c_e": [6.45, 6.45, 4.93]}, "O": {"largest_shift_A": 0.09, "mean_PBEsol_born_charge_along_a_b_c_e": [-2.96, -2.96, -2.67]}}, "framework's_bonds": {"ideal": 24, "lost": 0, "new": 0}, "valence_edge": {"over_the_mean_potential_at_the_oxygen_cores_eV": 121.89, "elements'_shares": {"O": 0.93, "Ba": 0.06}}, "conduction_edge": {"over_the_mean_potential_at_the_oxygen_cores_eV": 124.28, "elements'_shares": {"Ti": 0.93, "O": 0.05}}}, "r²SCAN+rVV10_structure": {"cell_A": [[3.998, 3.998, 0.0], [4.002, -4.002, 0.0], [0.0, 0.0, -13.275]], "fractional_positions": {"Ba": "0.0000 0.5014 0.1452; 0.0000 0.5014 0.8548; 0.5000 0.0014 0.1452; 0.5000 0.0014 0.8548; 0.0000 0.9986 0.6452; 0.0000 0.9986 0.3548; 0.5000 0.4986 0.6452; 0.5000 0.4986 0.3548", "Ti": "0.0000 0.4908 0.5000; 0.5000 0.9908 0.5000; 0.0000 0.0092 0.0000; 0.5000 0.5092 0.0000", "O": "0.0000 0.5064 0.6485; 0.0000 0.5064 0.3515; 0.2476 0.2568 0.5000; 0.0000 0.9936 0.1485; 0.0000 0.9936 0.8515; 0.5000 0.0064 0.6485; 0.5000 0.0064 0.3515; 0.2476 0.2432 0.0000; 0.2524 0.7568 0.5000; 0.2524 0.7432 0.0000; 0.7524 0.2568 0.5000; 0.7476 0.7568 0.5000; 0.5000 0.4936 0.1485; 0.5000 0.4936 0.8515; 0.7476 0.7432 0.0000; 0.7524 0.2432 0.0000"}}, "notes_on_the_results": {"doubts": ["The functionals differ more than twofold on the static permittivity along b (the most polarisable axis in PBEsol).", "The functionals end in different space groups, which adds to their differences.", "In r²SCAN+rVV10 a field of 1 MV/cm seems to switch the cell to another polarisation or form, so the permittivity between the fields includes that jump, and may not be reversible."]}, "run_times": ["a search with the learned potential PET-MAD, 3 runs (16 to 28 atoms): 40 to 121 s each on 16 vCPUs (AMD EPYC).", "PBEsol relaxation in VASP, 19 runs (16 to 28 atoms): 166 to 912 s each on 16 vCPUs (AMD EPYC, Intel Xeon).", "PBEsol forces on displaced atoms in VASP, 5 runs (16 to 28 atoms): 486 to 845 s each on 16 vCPUs (AMD EPYC, Intel Xeon).", "r²SCAN+rVV10 relaxation in VASP, 5 runs (16 to 28 atoms): 628 to 1,250 s each on 16 vCPUs (AMD EPYC).", "PBEsol permittivity and Born charges by perturbation theory in VASP, 4 runs (16 to 28 atoms): 1,070 to 1,294 s each on 16 vCPUs (AMD EPYC, Intel Xeon).", "r²SCAN+rVV10 forces on displaced atoms in VASP, 6 runs (16 to 28 atoms): 663 to 1,479 s each on 16 vCPUs (AMD EPYC, Intel Xeon).", "r²SCAN+rVV10 relaxation under constant forces in VASP, 3 runs (28 atoms): 792 to 1,372 s each on 16 vCPUs (AMD EPYC, Intel Xeon).", "PBEsol relaxation under constant forces in VASP (28 atoms): 764 s on 16 vCPUs (AMD EPYC).", "LDA relaxation in VASP, 3 runs (16 to 28 atoms): 174 to 670 s each on 16 vCPUs (AMD EPYC, Intel Xeon).", "LDA forces on displaced atoms in VASP, 4 runs (16 to 28 atoms): 112 to 547 s each on 16 vCPUs (AMD EPYC, Intel Xeon).", "LDA permittivity and Born charges by perturbation theory in VASP (28 atoms): 1,502 s on 16 vCPUs (AMD EPYC).", "LDA relaxation under constant forces in VASP (28 atoms): 503 s on 16 vCPUs (AMD EPYC).", "r²SCAN+rVV10 levels on a fine mesh in VASP (28 atoms): 591 s on 16 vCPUs (AMD EPYC).", "PBEsol levels on a fine mesh in VASP, 4 runs (16 to 28 atoms): 188 to 352 s each on 16 vCPUs (AMD EPYC).", "LDA levels on a fine mesh in VASP (28 atoms): 342 s on 16 vCPUs (AMD EPYC).", "HSE06 single point in VASP, 3 runs (16 to 28 atoms): 410 to 857 s each on 32 vCPUs (AMD EPYC).", "dielectric-dependent hybrid single point in VASP (28 atoms): 1,027 s on 32 vCPUs (AMD EPYC)."]}